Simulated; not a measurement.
{"material": "amorphous Al₃O₃N", "defect": "La in place of Al", "method": "These results are calculated by density functional theory, in the hybrid HSE06 unless a key names another functional. The film is modelled by 6 periodic cells, with no surface, which were chosen from 12 for a low energy and a wide gap. First the learned potential PET-MAD-S 1.6 quenched them from the melt at about 60 K/ps, with springs to keep hot anions from pairing. r²SCAN then aged each by keeping whichever of over 100 local disturbances lowered it, and r²SCAN+rVV10 relaxed it to zero stress. Plain r²SCAN then relaxed its atoms once more. Each site is a random Al atom of a cell. The film only relaxes about the defect, and isn't melted or annealed with it, so an impurity that was there during growth may be bonded otherwise. Our plane-wave PAW DFT code relaxed each charge at fixed volume and spin, first in r²SCAN (500 eV) from distorted starts and from the neighbouring charges' structures, and then in HSE06 (450 eV) from the best of those, at the k-point (¼, ¼, ¼), with Γ too for the band edges. Spin–orbit coupling and zero-point motion are left out. Charged cells have Kumagai and Oba's correction, and vertical levels that of Gake et al., both in our own code, with the film's dielectric constants from perturbation theory in r²SCAN, at Γ in one to three of its cells.", "known_error": "In our tests, mostly on vacancies, H and main-group guests in oxides and nitrides, a site's thermodynamic level in HSE06 moved by 0.05 eV in VASP at the same structures (root mean square), by 0.2 in a cell four times as large, and by 0.2 with 60% more starts, which moved a mean of six sites by 0.1. Most hardly moved, and a few by 1 eV or more. Those starts moved HSE06's vertical levels by 0.4 eV, and formation energies in both HSE06 and r²SCAN by 0.2, apart from two sites in Si₃N₄. Where we compared them, HSE06's gaps of such cells lay from about 1.5 eV under measured ones (SiO₂ and AlN) to about 1 over (Nb₂O₅), so whether a level near an edge is in a real film's gap isn't settled.", "check_against_measurements": "We found no measured level of an identified defect in an amorphous nitride. In HSE06, eleven vertical levels in amorphous oxides were 0.9 eV from measured absorption, photoemission and detrapping energies (root mean square), which misses our bar of 0.6, though an absorption also has the attraction that these leave out. The error in a change was 1.2 eV, against 2.1 for predicting none. HSE06's thermodynamic levels in two silicate glasses failed against redox potentials in melts: under 80% of pairs were in order, and changes were worse than predicting none. A melt compensates each charge and these cells don't, and the errors follow the defect's charge, by about 1 eV for each unit.", "definitions": "A level is the Fermi level at which two relaxed charges are equal in energy, whatever barrier lies between them. A vertical level keeps the atoms of its first charge, and has no attraction between electron and hole. Each method's edges are its own highest filled and lowest empty levels of the same cell with nothing added. They can be tail states, and they and the film's own traps can lie on the miscoordinated atoms that a fast quench leaves. U is the level at which a charge gains an electron less that at which it loses one. It is given only at sites where every carrier is on or beside the defect, and the spin on the La changes in both steps with no bond between anions made or broken, so its mean needn't be the difference of the mean levels. A carrier counts as spread if under about half of it lies in a sphere of 15 atoms' volume. So small a cell can't hold a shallow, hydrogen-like state. A state with no unpaired electron is spin-restricted. Each method has its own state of each charge, which is the lowest that it found, except that one with a spread carrier has to be 0.7 eV lower to count, and one with a carrier trapped elsewhere 0.5 eV. Charges that weren't tried can be lower, as the film itself can trap further carriers. A bond is any contact within 0.45 Å of the covalent radii's sum that no third atom bridges at over 80°. Formation energies have the Fermi level at the method's own valence edge, and exchange atoms with double hcp La and fcc Al. They leave out what the glass itself gained, where undoing the defect shows a gain. If the La held all the change, its formal valence would be the charge plus 3. An atom's spin or share is that in its Voronoi cell.", "charges_tried": ["+1", "0", "−1"], "site": "6 of 6", "place_angstrom": [10.03, 6.71, 1.65], "bonds_of_the_Al_that_was_there_in_r2scan": "O at 1.79, O at 1.85, N at 1.87, O at 1.96, N at 2.08 Å", "the_host_cells_atoms_by_number_of_bonds_in_r2scan": {"Al": {"4": 30, "5": 16, "6": 2}, "N": {"3": 3, "4": 13}, "O": {"3": 41, "4": 7}}, "structure_before_relaxing_made_from_the_r2scan_host": {"lattice_angstrom": [[10.571, -0.073, -0.04], [-0.075, 10.86, 0.079], [-0.041, 0.079, 10.579]], "positions_angstrom": {"Al1": [8.94, 5.71, 9.36], "Al2": [2.01, 1.91, 4.9], "Al3": [0.2, 10.23, 4.51], "Al4": [6.07, 4.54, 8.64], "Al5": [5.34, 1.67, 9.8], "Al6": [-0.13, 4.74, 6.77], "Al7": [8.74, 5.24, 4.25], "Al8": [7.99, 3.13, 10.71], "Al9": [9.63, 2.26, 4.95], "Al10": [1.57, 8.31, 3.0], "Al11": [0.08, 1.65, 10.36], "Al12": [0.91, 4.6, 4.06], "Al13": [5.03, 9.9, 1.09], "Al14": [8.02, 10.0, 6.24], "Al15": [2.28, 0.01, 1.42], "Al16": [7.71, 8.81, 0.85], "Al17": [6.19, 1.69, 6.81], "Al18": [2.73, 2.69, -0.15], "Al19": [0.58, 1.85, 7.75], "Al20": [6.01, 4.5, 5.49], "Al21": [3.66, 4.23, 3.68], "Al22": [4.29, 7.11, 2.81], "Al23": [0.39, 4.37, 10.06], "Al24": [3.97, 7.96, 8.19], "Al25": [6.89, 2.9, 3.47], "Al26": [0.96, 7.15, 8.51], "Al27": [0.68, 9.63, 7.32], "Al28": [5.46, 6.88, 0.22], "Al29": [6.91, 6.31, 2.73], "Al30": [8.07, 0.53, 8.9], "Al31": [3.58, 2.64, 7.57], "Al32": [5.37, 4.1, 1.15], "Al33": [3.34, 5.34, 9.46], "Al34": [7.77, 6.62, 6.83], "Al35": [6.03, 8.68, 5.1], "Al36": [4.52, 1.37, 3.05], "Al37": [3.59, 10.78, 6.03], "Al38": [0.26, 7.02, 5.55], "Al39": [7.05, 8.45, 8.53], "Al40": [7.52, 11.0, 3.33], "Al41": [3.05, -0.09, 9.0], "Al42": [10.13, 9.89, 1.95], "Al43": [3.09, 5.43, 6.42], "Al44": [9.74, 9.33, 10.04], "Al45": [2.92, 8.38, 5.62], "Al46": [2.58, 8.2, 10.83], "Al47": [1.9, 5.64, 1.59], "N48": [0.14, 8.69, 8.81], "N49": [0.01, 5.43, 8.49], "N50": [9.47, 8.42, 1.13], "N51": [4.31, 8.11, 1.16], "N52": [7.45, 0.49, 7.2], "N53": [2.71, 7.12, 9.28], "N54": [7.9, 9.62, 9.66], "N55": [7.01, 4.77, 4.01], "N56": [1.32, 5.42, 5.65], "N57": [7.09, 8.33, 6.63], "N58": [5.13, 5.26, 10.09], "N59": [9.25, 6.0, 5.9], "N60": [1.43, 7.4, 1.42], "N61": [3.48, 4.44, 7.88], "N62": [2.2, 4.49, 0.18], "N63": [1.21, 10.09, 2.79], "O64": [1.08, 2.79, 9.23], "O65": [9.74, 1.16, 8.77], "O66": [9.87, 5.59, 0.27], "O67": [1.92, 9.99, 5.71], "O68": [6.73, 9.95, 1.81], "O69": [4.72, 3.17, 2.85], "O70": [8.3, 1.82, 3.95], "O71": [3.13, 5.62, 2.83], "O72": [9.85, 9.91, 6.1], "O73": [6.52, 5.28, 7.01], "O74": [3.47, 1.07, 4.45], "O75": [7.2, 1.65, 10.07], "O76": [4.47, 1.2, 6.82], "O77": [6.24, 2.77, 5.45], "O78": [7.74, 4.36, 9.42], "O79": [10.08, 2.88, 6.63], "O80": [7.02, 7.21, 0.99], "O81": [1.45, 0.26, 8.03], "O82": [3.75, 7.12, 6.61], "O83": [4.87, 10.8, 10.08], "O84": [4.46, 9.4, 5.41], "O85": [5.84, 7.48, 3.78], "O86": [4.27, 4.78, 5.21], "O87": [4.53, 2.68, 0.38], "O88": [7.04, 3.47, 1.54], "O89": [7.08, 10.03, 4.72], "O90": [3.51, 9.62, 7.82], "O91": [3.01, 7.87, 3.92], "O92": [5.48, 7.89, 9.13], "O93": [0.49, 5.39, 2.6], "O94": [2.13, 3.34, 3.87], "O95": [10.22, -0.06, 0.38], "O96": [9.8, 2.95, 0.26], "O97": [0.29, 8.17, 4.24], "O98": [2.08, 2.31, 6.61], "O99": [2.36, 9.97, 10.57], "O100": [8.01, 6.91, 8.58], "O101": [8.71, 6.39, 2.9], "O102": [9.22, 10.39, 3.33], "O103": [3.4, 1.7, 9.1], "O104": [0.41, 1.23, 4.7], "O105": [5.68, 2.77, 8.27], "O106": [5.38, 5.71, 2.01], "O107": [9.87, 3.87, 4.27], "O108": [1.27, 7.86, 6.74], "O109": [6.21, 1.24, 3.05], "O110": [3.98, 0.13, 1.93], "O111": [1.74, 1.57, 0.8], "La112": [10.03, 6.71, 1.65]}}, "gap_in_hse06_ev": 3.96, "gap_in_r2scan_ev": 3.12, "levels": [{"charges": "+1/0", "above_valence_edge_in_hse06_ev": 0.56, "below_conduction_edge_in_hse06_ev": 3.41, "above_valence_edge_in_r2scan_ev": -0.04, "notes_on_hse06": ["Here a carrier lies mainly on the film's atoms beyond the defect's first neighbours at charge +1, in a trap that the film has anyway or that the defect made."]}, {"charges": "0/−1", "above_valence_edge_in_hse06_ev": 3.83, "below_conduction_edge_in_hse06_ev": 0.13, "above_valence_edge_in_r2scan_ev": 3.16, "notes_on_hse06": ["Here a carrier lies mainly on the film's atoms beyond the defect's first neighbours at charge −1, in a trap that the film has anyway or that the defect made."]}], "states_in_hse06": [{"charge": "+1", "unpaired_electrons": 1, "carriers": "some trapped elsewhere in the film", "lowest_of_the_charges_tried_at_fermi_levels": "below 0.56 eV", "formation_energy_in_r2scan_ev": 1.54, "correction_included_in_hse06_ev": 0.45, "bonds_of_the_added_La": "O at 2.24, N at 2.25, O at 2.31, O at 2.44, N at 2.58, O at 2.60, O at 3.15 Å", "atoms_with_most_spin": [{"atom": "N48", "spin": 0.87, "from_the_added_atom_angstrom": 4.0, "bonds": "Al at 1.85, Al at 1.88, Al at 1.95 Å"}], "unpaired_electrons_tried_in_either_method": [1], "starts": {"HSE06": 3, "r²SCAN": 11}, "largest_force_ev_per_angstrom": 0.014, "relaxed_positions_of_atoms_that_moved_over_0.15_angstrom": {"Al1": [9.02, 5.42, 9.17], "Al7": [8.66, 5.12, 4.45], "Al8": [7.98, 2.97, 10.85], "Al11": [0.15, 1.77, 10.57], "Al16": [7.66, 9.07, 0.65], "Al18": [2.92, 2.77, 0.07], "Al20": [5.88, 4.39, 5.66], "Al23": [0.74, 4.52, 9.79], "Al25": [6.75, 2.81, 3.58], "Al27": [0.77, 9.67, 7.19], "Al28": [5.63, 6.91, 0.22], "Al29": [6.7, 6.14, 3.25], "Al33": [3.48, 5.4, 9.44], "Al39": [7.13, 8.33, 8.57], "Al42": [10.17, 10.16, 1.95], "Al44": [9.8, 9.8, 9.92], "N49": [0.17, 5.51, 8.34], "N50": [9.4, 8.93, 0.99], "N52": [7.5, 0.59, 7.07], "N54": [7.93, 9.7, 9.45], "N55": [6.94, 4.61, 4.23], "N62": [2.37, 4.55, 0.13], "O64": [0.83, 2.83, 9.29], "O65": [9.77, 0.88, 8.92], "O66": [9.95, 4.99, 0.06], "O70": [8.18, 1.8, 4.11], "O71": [3.28, 5.59, 2.73], "O76": [4.37, 1.12, 7.02], "O77": [5.95, 2.67, 5.49], "O78": [7.79, 4.16, 9.41], "O80": [7.26, 7.36, 0.58], "O85": [5.67, 7.4, 3.95], "O87": [4.68, 2.71, 0.44], "O93": [0.59, 5.23, 2.56], "O95": [10.95, -0.06, 0.35], "O96": [9.5, 2.31, 0.83], "O100": [8.16, 6.8, 8.57], "O101": [8.39, 6.48, 3.37], "O103": [3.3, 1.8, 9.22], "O106": [5.59, 5.82, 1.97], "O111": [1.86, 1.79, 1.0], "La112": [9.62, 6.75, 1.51]}}, {"charge": "0", "unpaired_electrons": 0, "lowest_of_the_charges_tried_at_fermi_levels": "above 0.56 eV and below 3.83 eV", "formation_energy_in_r2scan_ev": 1.5, "bonds_of_the_added_La": "N at 2.22, O at 2.24, O at 2.29, O at 2.40, N at 2.61, O at 2.63, O at 3.12 Å", "unpaired_electrons_tried_in_either_method": [0], "starts": {"HSE06": 1, "r²SCAN": 9}, "largest_force_ev_per_angstrom": 0.042, "relaxed_positions_of_atoms_that_moved_over_0.15_angstrom": {"Al1": [9.06, 5.42, 9.17], "Al7": [8.65, 5.13, 4.47], "Al8": [7.99, 2.96, 10.84], "Al16": [7.69, 9.04, 0.71], "Al18": [2.88, 2.74, 0.02], "Al20": [5.89, 4.37, 5.67], "Al23": [0.78, 4.53, 9.79], "Al25": [6.76, 2.81, 3.58], "Al28": [5.63, 6.9, 0.23], "Al29": [6.68, 6.14, 3.26], "Al33": [3.51, 5.4, 9.44], "Al39": [7.17, 8.35, 8.6], "Al42": [10.16, 10.15, 1.93], "Al44": [9.86, 9.5, 9.97], "N49": [0.21, 5.51, 8.34], "N50": [9.41, 8.82, 1.09], "N54": [7.99, 9.69, 9.53], "N55": [6.94, 4.6, 4.23], "N62": [2.4, 4.56, 0.15], "O66": [9.97, 4.98, 0.04], "O70": [8.19, 1.81, 4.12], "O71": [3.28, 5.6, 2.77], "O76": [4.39, 1.13, 6.99], "O77": [5.99, 2.66, 5.51], "O78": [7.82, 4.15, 9.4], "O80": [7.26, 7.35, 0.62], "O85": [5.66, 7.41, 3.97], "O93": [0.63, 5.19, 2.54], "O95": [10.81, -0.1, 0.28], "O96": [9.53, 2.33, 0.81], "O100": [8.12, 6.77, 8.61], "O101": [8.36, 6.51, 3.41], "O106": [5.58, 5.8, 1.97], "O111": [1.84, 1.73, 0.95], "La112": [9.62, 6.66, 1.56]}}, {"charge": "−1", "unpaired_electrons": 1, "carriers": "some trapped elsewhere in the film", "lowest_of_the_charges_tried_at_fermi_levels": "above 3.83 eV", "formation_energy_in_r2scan_ev": 4.66, "correction_included_in_hse06_ev": -0.06, "bonds_of_the_added_La": "O at 2.20, N at 2.23, O at 2.29, O at 2.43, N at 2.62, O at 2.79, O at 3.02 Å", "atoms_with_most_spin": [{"atom": "Al38", "spin": 0.19, "from_the_added_atom_angstrom": 3.7, "bonds": "O at 1.79, O at 1.83, N at 1.94, N at 1.96 Å"}, {"atom": "Al7", "spin": 0.15, "from_the_added_atom_angstrom": 3.1, "bonds": "O at 1.80, O at 1.81, N at 1.83, N at 1.85 Å"}, {"atom": "Al12", "spin": 0.15, "from_the_added_atom_angstrom": 3.4, "bonds": "O at 1.71, O at 1.77, O at 1.81, N at 1.89 Å"}], "other_minima": [{"uncorrected_energy_over_this_in_hse06_ev": 0.11, "unpaired_electrons": 1}], "unpaired_electrons_tried_in_either_method": [1], "starts": {"HSE06": 3, "r²SCAN": 12}, "largest_force_ev_per_angstrom": 0.049, "relaxed_positions_of_atoms_that_moved_over_0.15_angstrom": {"Al1": [8.95, 5.59, 9.17], "Al7": [8.71, 5.28, 4.49], "Al16": [7.71, 8.96, 0.76], "Al20": [5.94, 4.39, 5.59], "Al22": [4.16, 7.18, 2.8], "Al29": [6.62, 6.19, 3.26], "Al38": [0.22, 6.94, 5.41], "Al42": [10.15, 10.08, 1.92], "N50": [9.45, 8.7, 1.1], "N55": [7.01, 4.62, 4.15], "N59": [9.25, 5.95, 6.11], "N61": [3.65, 4.44, 7.87], "O66": [9.76, 5.32, 0.11], "O77": [6.08, 2.68, 5.48], "O80": [7.19, 7.31, 0.74], "O85": [5.55, 7.41, 3.98], "O93": [0.65, 4.89, 2.34], "O95": [10.42, -0.01, 0.29], "O101": [8.19, 6.78, 3.63], "La112": [9.65, 6.62, 1.87]}}]}